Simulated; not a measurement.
{"series": "Al(N(CH3)2)2(Me-amd)* → Al(N(CH3)2)2* + Me-amd* (Me-amd is N,N'-dimethylacetamidinate, C4H9N2), on the clean faces of conductors", "what_changes": "the face", "about": "These values are gathered from the members' own records, and the series may have further members that aren't given here. A pair of members is compared in the methods that have both. The methods disagree on it if two put it in opposite orders, each by more than any stated margin, and it's otherwise too close to tell if one is within that margin. Signs are counted likewise. A percentage is null where the mean size is within the margin. Agreement between methods doesn't show that they're right.", "quantities": [{"quantity": "the reaction's energy, in eV", "methods_and_checks": ["Plane-wave PAW DFT. rev-vdW-DF2 made the structures and vibrations, from starts that learned potentials proposed, and r²SCAN+rVV10, optB88-vdW and RPBE are single points on those structures. optB88-vdW is close kin to rev-vdW-DF2, so their agreement shows little, and RPBE has no dispersion, so it binds large fragments too weakly. A star marks what is adsorbed. Each fragment is alone in its cell on a clean face, where a film that grows is crowded and rough. Energies are electronic, with no zero-point energy unless they say so. Against 9 binding energies of H, O and small molecules on Ru, Rh and Ir, derived from measurements, the mean absolute error was 0.33 eV (29% of the mean size) in rev-vdW-DF2, 0.49 (43%) in r²SCAN+rVV10, 0.33 (29%) in optB88-vdW and 0.29 (25%) in RPBE. In rev-vdW-DF2, all of them were too strong. RPBE's error is mostly that of NH₃ and two alkanes, which it binds too weakly or not at all. In rev-vdW-DF2, 7 differences between them of over 0.2 eV (0.61 on average) were 25% off, and 100% had the right sign. So rev-vdW-DF2 missed our pass mark (0.2 eV and 25%, with differences under 50% off and 85% right in sign). Trends between faces are barely tested. No measured case had a halogen, a precursor or a large ligand, or was on Mo or a compound. In all 26 whole reactions that were checked against tabulated enthalpies (of metal halides, carbonyls and RuO₄), all four methods put the way from the gaseous precursor to the film too far uphill, by a mean 1.6 to 1.9 eV a molecule (47% to 57% of the mean size). Their spread doesn't show this error, and how it's shared among the steps is unknown."], "members": [{"member": "Al₃Sc(111)", "r²SCAN+rVV10": -0.3, "optB88-vdW": -0.28, "RPBE": 0.0}, {"member": "CoAl(110)", "rev-vdW-DF2": -0.55, "r²SCAN+rVV10": -0.52, "optB88-vdW": -0.45, "RPBE": -0.79}, {"member": "IrAl(110)", "rev-vdW-DF2": -0.38, "r²SCAN+rVV10": -0.45, "optB88-vdW": -0.15, "RPBE": -0.51}, {"member": "NiAl(100)", "rev-vdW-DF2": -0.27, "r²SCAN+rVV10": -0.17, "optB88-vdW": -0.25, "RPBE": -0.41}, {"member": "NiAl(110)", "rev-vdW-DF2": 0.08, "r²SCAN+rVV10": 0.1, "optB88-vdW": 0.13, "RPBE": -0.19}, {"member": "Ni₂Al₃(10-11)", "rev-vdW-DF2": -0.45, "r²SCAN+rVV10": -0.49, "optB88-vdW": -0.35, "RPBE": -0.98}, {"member": "RhAl(110)", "rev-vdW-DF2": -0.1, "r²SCAN+rVV10": -0.03, "optB88-vdW": 0.0, "RPBE": -0.32}, {"member": "RuAl(100)", "rev-vdW-DF2": -0.25, "r²SCAN+rVV10": -0.11, "optB88-vdW": -0.2, "RPBE": -0.64}, {"member": "RuAl(110)", "rev-vdW-DF2": -0.19, "r²SCAN+rVV10": -0.1, "optB88-vdW": -0.12, "RPBE": -0.44}, {"member": "η₂-CuAl(001)", "rev-vdW-DF2": -0.64, "r²SCAN+rVV10": -0.58, "optB88-vdW": -0.64, "RPBE": -0.73}, {"member": "θ-CuAl₂(001)", "rev-vdW-DF2": -0.27, "r²SCAN+rVV10": -0.03, "optB88-vdW": -0.32, "RPBE": -1.03}, {"member": "θ-CuAl₂(101)", "rev-vdW-DF2": 0.12, "r²SCAN+rVV10": 0.14, "optB88-vdW": 0.26, "RPBE": -0.02}]}, {"quantity": "the barrier, as the rise from the reactants to the highest of them, the top and the products, in eV", "methods_and_checks": ["Plane-wave PAW DFT. rev-vdW-DF2 made the structures and vibrations, from starts that learned potentials proposed, and r²SCAN+rVV10, optB88-vdW and RPBE are single points on those structures. optB88-vdW is close kin to rev-vdW-DF2, so their agreement shows little, and RPBE has no dispersion, so it binds large fragments too weakly. A star marks what is adsorbed. Each fragment is alone in its cell on a clean face, where a film that grows is crowded and rough. Energies are electronic, with no zero-point energy unless they say so. Against 15 barriers of small molecules on Ru, Rh, Ir and NiAl, derived from measurements (three are those of functionals that match molecular beams, one of them RPBE), the mean absolute error was 0.41 eV (46% of the mean size) in rev-vdW-DF2, 0.50 (55%) in r²SCAN+rVV10, 0.35 (39%) in optB88-vdW and 0.16 (18%) in RPBE. On average rev-vdW-DF2 put the 7 from the gas 0.56 eV (77%) too low, the 5 splittings on the surface 0.29 eV (31%) too low and the 3 recombinations 0.28 eV (22%) too high. In rev-vdW-DF2, 29 differences between them of over 0.2 eV (0.87 on average) were 58% off, and 86% had the right sign. So rev-vdW-DF2 missed our pass mark (0.2 eV and 25%, with differences under 50% off and 85% right in sign). RPBE met it. Trends between faces are barely tested. No measured case had a halogen, a precursor or a large ligand, or was on Mo or a silicide. In all 26 whole reactions that were checked against tabulated enthalpies (of metal halides, carbonyls and RuO₄), all four methods put the way from the gaseous precursor to the film too far uphill, by a mean 1.6 to 1.9 eV a molecule (47% to 57% of the mean size). Their spread doesn't show this error, and how it's shared among the steps is unknown."], "members": [{"member": "Al₃Sc(111)", "rev-vdW-DF2": 0.34, "r²SCAN+rVV10": 0.44, "optB88-vdW": 0.33, "RPBE": 0.58}, {"member": "CoAl(110)", "note": "The top had the program's warning on its electronic state: unconfirmed nonmagnetic state.", "r²SCAN+rVV10": 0.19, "optB88-vdW": 0.39, "RPBE": 0.36}, {"member": "IrAl(110)", "optB88-vdW": 0.77, "RPBE": 0.63}, {"member": "NiAl(100)", "rev-vdW-DF2": 0.69, "r²SCAN+rVV10": 0.82, "optB88-vdW": 0.68, "RPBE": 0.49}, {"member": "NiAl(110)", "note": "The saddle's mode hardly changes the reacting Al–N distance, so it's mainly another motion, such as a turn, a slide or an approach to the slab.", "rev-vdW-DF2": 0.55, "r²SCAN+rVV10": 0.55, "optB88-vdW": 0.61, "RPBE": 0.53}, {"member": "Ni₂Al₃(10-11)", "note": "On the lowest proposed path DFT found no saddle, and its start relaxed straight to the products. ", "r²SCAN+rVV10": 0.51, "optB88-vdW": 0.49, "RPBE": 0.03}, {"member": "RhAl(110)", "rev-vdW-DF2": 0.41, "r²SCAN+rVV10": 0.44, "optB88-vdW": 0.45, "RPBE": 0.47}, {"member": "RuAl(100)", "note": "The saddle's mode hardly changes the reacting Al–N distance, so it's mainly another motion, such as a turn, a slide or an approach to the slab.", "rev-vdW-DF2": 0.79, "r²SCAN+rVV10": 0.91, "optB88-vdW": 0.77, "RPBE": 0.6}, {"member": "RuAl(110)", "r²SCAN+rVV10": 0.36, "optB88-vdW": 0.29, "RPBE": 0.04}, {"member": "η₂-CuAl(001)", "rev-vdW-DF2": 0.87, "r²SCAN+rVV10": 0.99, "optB88-vdW": 0.85, "RPBE": 0.79}, {"member": "θ-CuAl₂(001)", "rev-vdW-DF2": 0.72, "r²SCAN+rVV10": 0.92, "optB88-vdW": 0.69, "RPBE": 0.1}, {"member": "θ-CuAl₂(101)", "note": "The top moves an atom of the slab by 0.99 Å, so it doesn't simply lie on the face as that was cut.", "rev-vdW-DF2": 0.58, "r²SCAN+rVV10": 0.64, "optB88-vdW": 0.62, "RPBE": 0.44}]}]}